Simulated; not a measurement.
{"formula": "Zn2Ga5", "space_group": "C2/c", "property": "relaxed structure and formation energy", "method": {"name": "r²SCAN", "program": "dft", "known_error": "On alloys and other crystals with few anions or none in our tests, it missed measured formation enthalpies by 0.05 eV per atom and volumes by 1.5% on average. Its competing phases and elements may have used any of our builds. Put on one zero, their energies agreed within 0.13 meV per atom in nine of ten, but about one magnetic run in fifty ended in another state."}, "notes": ["DFT took every step of the relaxation. No distortion of lower symmetry was looked for, except any that an order of spins or orbitals brings, so the crystal may be unstable against one.", "The hull is built from a list of measured and predicted phases of these elements, in the same method. Most of those were relaxed by a learned potential and then loosely by DFT, which in a few left the potential's cell as it was.", "The states at the Fermi level are averaged over about 0.1 eV.", "A label such as Ga1 counts that element's sites, in the structure's order.", "The formation energy is relative to hcp Zn and α-Ga."], "caution": "Some of these results are doubtful; see the notes after them.", "structure": {"cell": {"a": 12.753, "b": 3.334, "c": 11.841, "beta": 107.47}, "sites": [["Zn", "8f", 0.07, 0.119, 0.1077], ["Ga", "4e", 0, 0.6146, 0.25], ["Ga", "8f", 0.1401, 0.3617, 0.4667], ["Ga", "8f", 0.2158, 0.1435, 0.8232]], "relaxed_in": "r²SCAN", "before_relaxation": {"source": "a calculated one from the Alexandria database", "space_group": "C2/c", "cell": {"a": 13.442, "b": 3.172, "c": 12.554, "beta": 111.05}, "sites": [["Zn", "8f", 0.0684, 0.086, 0.1082], ["Ga", "4e", 0, 0.5637, 0.25], ["Ga", "8f", 0.1408, 0.3879, 0.4711], ["Ga", "8f", 0.2124, 0.1321, 0.8208]]}}, "values": {"formation_energy_eV_per_atom": 0.095, "energy_above_hull_meV_per_atom": 95, "cohesive_energy_eV_per_atom": 2.35, "band_gap_eV": 0.0, "states_at_fermi_level_per_eV_per_atom": 0.31, "unenhanced_sommerfeld_coefficient_mJ_per_K2_per_mol_of_atoms": 0.73, "density_g_per_cm3": 6.63, "volume_Å3_per_atom": 17.15, "magnetic_order": "none", "dimensions_of_bonding": 3, "is_polar": false, "nearest_neighbours_Å": {"Zn–Ga": 2.66}, "neighbours": {"Zn": "7 Ga at 2.66 to 2.81 Å and 3 Zn (1 at 2.75 and 2 at 3.33 Å)", "Ga1": "4 Zn (2 at 2.70 and 2 at 2.71 Å) and 6 Ga (2 at 2.75, 2 at 2.78 and 2 at 3.33 Å)", "Ga2": "3 Zn (1 at 2.66, 1 at 2.68 and 1 at 2.74 Å) and 7 Ga (5 at 2.74 to 2.78 and 2 at 3.33 Å)", "Ga3": "2 Zn at 2.72 and 2.81 Å and 8 Ga (6 at 2.73 to 2.78 and 2 at 3.33 Å)"}, "lowest_mixture_of_other_formulas": [{"formula": "Ga", "share_of_atoms": 0.714}, {"formula": "Zn", "share_of_atoms": 0.286}], "energy_above_that_mixture_meV_per_atom": 95, "lower_form_from_a_second_start": {"space_group": "C2/c", "cell": {"a": 11.968, "b": 4.25, "c": 11.261, "beta": 118.92}, "sites": [["Zn", "8f", 0.0745, 0.2335, 0.0344], ["Ga", "4e", 0, 0.7281, 0.25], ["Ga", "8f", 0.1269, 0.2744, 0.4355], ["Ga", "8f", 0.2119, 0.0034, 0.7877]]}}, "notes_on_the_results": {"notes": ["Started from a learned potential's guess instead, DFT relaxes the crystal into another form, with space group C2/c and 17.90 Å³ per atom, which is 33 meV per atom lower, and which the energy above the hull doesn't count.", "Neighbours in that form: Zn has 2 Zn at 2.53 and 2.75 Å and 6 Ga at 2.58 to 2.88 Å. Ga1 has 6 Ga (2 at 2.62, 2 at 2.71 and 2 at 3.00 Å) and 2 Zn at 2.88 Å. Ga2 has 3 Zn (1 at 2.58, 1 at 2.60 and 1 at 2.64 Å) and 5 Ga at 2.59 to 3.00 Å. Ga3 has 5 Ga (3 at 2.61, 1 at 2.62 and 1 at 2.93 Å) and 2 Zn at 2.62 and 2.70 Å.", "The other values and the later notes are of the crystal, and not of that form.", "Another structure of this formula, one built by analogy with a form of Mg₂Ga₅, in space group I4/mmm, lies 14 meV per atom below the crystal. That structure has a formation energy of 0.081 eV per atom and 17.6 Å³ per atom, and is listed with 14 atoms in its primitive cell. On its own mesh of k-points, that structure's gap is zero in r²SCAN.", "No moments survive from a start with parallel spins."]}, "run_times": {"relaxation_and_ground_state": ["The learned potential PET-MAD, first guess at the structure, which DFT may not use (14 atoms): 13 s on 4 vCPUs (AMD EPYC).", "r²SCAN single point, 4 runs (14 atoms): from 14 s (48 k-points, spin-polarised) to 19 s (40 k-points, spin-polarised) on 4 vCPUs (AMD EPYC), summing to 63 s.", "r²SCAN single point, 4 runs (14 atoms): from 9 s (144 k-points, spin-polarised, light settings) to 13 s (400 k-points) on 16 vCPUs (AMD EPYC), summing to 44 s.", "r²SCAN relaxation, 7 runs (14 atoms): from 11 s (80 k-points, 6 steps) to 52 s (180 k-points, 25 steps) on 16 vCPUs (AMD EPYC), summing to 3.5 min.", "r²SCAN single point with band energies (14 atoms, 225 k-points, bands at 277 k-points): 30 s on 16 vCPUs (Intel Xeon).", "Together these used 80 vCPU-minutes."]}}